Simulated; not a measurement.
{"series": "Ions by the loss of X from HfMeX2, in the gas", "what_changes": "the ligand X", "about": "These values are gathered from the members' own records, and the series may have further members that aren't given here. A pair of members is compared in the methods that have both. The methods disagree on it if two put it in opposite orders, each by more than any stated margin, and it's otherwise too close to tell if one is within that margin. Signs are counted likewise. A percentage is null where the mean size is within the margin. Agreement between methods doesn't show that they're right.", "quantities": [{"quantity": "the threshold at 0 K of dissociative attachment, with the electron on what is lost, in eV", "methods_and_checks": ["A threshold is the least energy that an electron has to bring for the parts at rest, with no barrier or resonance calculated, and a negative one means that the step gives out energy. Single points in PySCF, in a triple-zeta basis with diffuse functions (quadruple zeta for CCSD(T)), on ωB97X-D3(BJ) structures, with a shared spin–orbit shift and, unless the value is vertical, zero-point energy. A member may never have been made. Each ion has the lowest form that any start reached. Other isomers weren't searched for, and may lie lower. Thresholds of attachment aren't checked against measurements."], "members": [{"member": "e⁻ + HfCp2Me → HfCpMe + Cp⁻ (X = Cp)", "note": "In ωB97M-V, HfCpMe is a mixture of spins (⟨S²⟩ is 0.41, against 0.00 for a pure singlet), and no energy is corrected for that.", "ωB97M-V": 2.89, "PBE0-D3(BJ)": 2.94, "r²SCAN-D4": 2.96, "B2GP-PLYP-D3(BJ)": 3.06}, {"member": "e⁻ + Hf(MeCp)2Me → Hf(MeCp)Me + MeCp⁻ (X = MeCp, methylcyclopentadienyl)", "note": "In ωB97M-V, Hf(MeCp)Me is a mixture of spins (⟨S²⟩ is 0.40, against 0.00 for a pure singlet), and no energy is corrected for that.", "ωB97M-V": 3.08, "PBE0-D3(BJ)": 3.12, "r²SCAN-D4": 3.11, "B2GP-PLYP-D3(BJ)": 3.27}, {"member": "e⁻ + HfMeF2 → HfMeF + F⁻ (X = F)", "ωB97M-V": 3.41, "PBE0-D3(BJ)": 3.64, "r²SCAN-D4": 3.73, "B2GP-PLYP-D3(BJ)": 3.47, "CCSD(T)": 3.34}, {"member": "e⁻ + HfMeCl2 → HfMeCl + Cl⁻ (X = Cl)", "note": "In the reference determinant of CCSD(T), HfMeCl is a mixture of spins (⟨S²⟩ is 0.49, against 0.00 for a pure singlet), which makes CCSD(T) less sure.", "ωB97M-V": 1.63, "PBE0-D3(BJ)": 1.81, "r²SCAN-D4": 1.92, "B2GP-PLYP-D3(BJ)": 1.79, "CCSD(T)": 1.68}, {"member": "e⁻ + HfMe(NMe2)2 → HfMe(NMe2) + NMe2⁻ (X = NMe2, dimethylamido)", "ωB97M-V": 3.31, "PBE0-D3(BJ)": 3.51, "r²SCAN-D4": 3.53, "B2GP-PLYP-D3(BJ)": 3.45}], "agreement": {"margin": 0.05, "all methods": {"on_each_member's_sign": {"agree": 5, "disagree": 0}, "on_each_pair's_order": {"agree": 9, "disagree": 0, "too_close_to_tell": 1}}, "PBE0-D3(BJ) against ωB97M-V": {"on_each_member's_sign": {"agree": 5, "disagree": 0}, "on_each_pair's_order": {"agree": 10, "disagree": 0}, "mean_difference": 0.14, "mean_absolute_difference_as_percent_of_the_mean_size": 4.9, "mean_absolute_difference_in_changes_between_members_as_percent_of_their_mean_size": 13.3}, "r²SCAN-D4 against ωB97M-V": {"on_each_member's_sign": {"agree": 5, "disagree": 0}, "on_each_pair's_order": {"agree": 10, "disagree": 0}, "mean_difference": 0.186, "mean_absolute_difference_as_percent_of_the_mean_size": 6.5, "mean_absolute_difference_in_changes_between_members_as_percent_of_their_mean_size": 20.1}, "B2GP-PLYP-D3(BJ) against ωB97M-V": {"on_each_member's_sign": {"agree": 5, "disagree": 0}, "on_each_pair's_order": {"agree": 9, "disagree": 0, "too_close_to_tell": 1}, "mean_difference": 0.144, "mean_absolute_difference_as_percent_of_the_mean_size": 5.0, "mean_absolute_difference_in_changes_between_members_as_percent_of_their_mean_size": 7.3}, "CCSD(T) against ωB97M-V": {"on_each_member's_sign": {"agree": 2, "disagree": 0}, "on_each_pair's_order": {"agree": 1, "disagree": 0}, "mean_difference": -0.01, "mean_absolute_difference_as_percent_of_the_mean_size": 2.4, "mean_absolute_difference_in_changes_between_members_as_percent_of_their_mean_size": 6.7}}}, {"quantity": "the threshold at 0 K of dissociative ionisation, in eV", "methods_and_checks": ["A threshold is the least energy that an electron has to bring for the parts at rest, with no barrier or resonance calculated, and a negative one means that the step gives out energy. Single points in PySCF, in a triple-zeta basis with diffuse functions (quadruple zeta for CCSD(T)), on ωB97X-D3(BJ) structures, with a shared spin–orbit shift and, unless the value is vertical, zero-point energy. A member may never have been made. Each ion has the lowest form that any start reached. Other isomers weren't searched for, and may lie lower. The check that follows covers only the members that are marked as within it. On 16 measured thresholds of dissociative ionisation (of halomethanes, three hydrides and three carbonyls), ωB97M-V is off by a mean of 0.25 eV (2.1%), which passes the limit of 3% that was set beforehand, as do its trends."], "members": [{"member": "e⁻ + HfCp2Me → HfCpMe⁺ + Cp + 2 e⁻ (X = Cp)", "ωB97M-V": 10.77, "PBE0-D3(BJ)": 10.59, "r²SCAN-D4": 10.56, "B2GP-PLYP-D3(BJ)": 10.87}, {"member": "e⁻ + Hf(MeCp)2Me → Hf(MeCp)Me⁺ + MeCp + 2 e⁻ (X = MeCp, methylcyclopentadienyl)", "ωB97M-V": 10.65, "PBE0-D3(BJ)": 10.44, "r²SCAN-D4": 10.4, "B2GP-PLYP-D3(BJ)": 10.76}, {"member": "e⁻ + HfMeF2 → HfMeF⁺ + F + 2 e⁻ (X = F)", "ωB97M-V": 13.74, "PBE0-D3(BJ)": 13.6, "r²SCAN-D4": 13.78, "B2GP-PLYP-D3(BJ)": 13.73, "CCSD(T)": 13.81}, {"member": "e⁻ + HfMeCl2 → HfMeCl⁺ + Cl + 2 e⁻ (X = Cl)", "ωB97M-V": 12.21, "PBE0-D3(BJ)": 12.12, "r²SCAN-D4": 12.23, "B2GP-PLYP-D3(BJ)": 12.16, "CCSD(T)": 12.23}, {"member": "e⁻ + HfMe(NMe2)2 → HfMe(NMe2)⁺ + NMe2 + 2 e⁻ (X = NMe2, dimethylamido)", "ωB97M-V": 9.97, "PBE0-D3(BJ)": 9.83, "r²SCAN-D4": 9.83, "B2GP-PLYP-D3(BJ)": 9.97}], "agreement": {"margin": 0.05, "all methods": {"on_each_member's_sign": {"agree": 5, "disagree": 0}, "on_each_pair's_order": {"agree": 10, "disagree": 0}}, "PBE0-D3(BJ) against ωB97M-V": {"on_each_member's_sign": {"agree": 5, "disagree": 0}, "on_each_pair's_order": {"agree": 10, "disagree": 0}, "mean_difference": -0.152, "mean_absolute_difference_as_percent_of_the_mean_size": 1.3, "mean_absolute_difference_in_changes_between_members_as_percent_of_their_mean_size": 3.1}, "r²SCAN-D4 against ωB97M-V": {"on_each_member's_sign": {"agree": 5, "disagree": 0}, "on_each_pair's_order": {"agree": 10, "disagree": 0}, "mean_difference": -0.108, "mean_absolute_difference_as_percent_of_the_mean_size": 1.2, "mean_absolute_difference_in_changes_between_members_as_percent_of_their_mean_size": 8.9}, "B2GP-PLYP-D3(BJ) against ωB97M-V": {"on_each_member's_sign": {"agree": 5, "disagree": 0}, "on_each_pair's_order": {"agree": 10, "disagree": 0}, "mean_difference": 0.03, "mean_absolute_difference_as_percent_of_the_mean_size": 0.5, "mean_absolute_difference_in_changes_between_members_as_percent_of_their_mean_size": 4.7}, "CCSD(T) against ωB97M-V": {"on_each_member's_sign": {"agree": 2, "disagree": 0}, "on_each_pair's_order": {"agree": 1, "disagree": 0}, "mean_difference": 0.045, "mean_absolute_difference_as_percent_of_the_mean_size": 0.3, "mean_absolute_difference_in_changes_between_members_as_percent_of_their_mean_size": 3.3}}}, {"quantity": "the threshold at 0 K of dissociative attachment, with the electron on what remains, in eV", "methods_and_checks": ["A threshold is the least energy that an electron has to bring for the parts at rest, with no barrier or resonance calculated, and a negative one means that the step gives out energy. Single points in PySCF, in a triple-zeta basis with diffuse functions (quadruple zeta for CCSD(T)), on ωB97X-D3(BJ) structures, with a shared spin–orbit shift and, unless the value is vertical, zero-point energy. A member may never have been made. Each ion has the lowest form that any start reached. Other isomers weren't searched for, and may lie lower. Thresholds of attachment aren't checked against measurements."], "members": [{"member": "e⁻ + HfCp2Me → HfCpMe⁻ + Cp (X = Cp)", "note": "In the reference determinant of B2GP-PLYP-D3(BJ), HfCpMe⁻ is a mixture of spins (⟨S²⟩ is 0.98, against 0.75 for a pure doublet), which makes B2GP-PLYP-D3(BJ) less sure.", "ωB97M-V": 4.33, "PBE0-D3(BJ)": 4.27, "r²SCAN-D4": 4.18, "B2GP-PLYP-D3(BJ)": 4.48}, {"member": "e⁻ + Hf(MeCp)2Me → Hf(MeCp)Me⁻ + MeCp (X = MeCp, methylcyclopentadienyl)", "note": "In the reference determinant of B2GP-PLYP-D3(BJ), Hf(MeCp)Me⁻ is a mixture of spins (⟨S²⟩ is 0.97, against 0.75 for a pure doublet), which makes B2GP-PLYP-D3(BJ) less sure.", "ωB97M-V": 4.34, "PBE0-D3(BJ)": 4.27, "r²SCAN-D4": 4.16, "B2GP-PLYP-D3(BJ)": 4.5}, {"member": "e⁻ + HfMeF2 → HfMeF⁻ + F (X = F)", "ωB97M-V": 6.23, "PBE0-D3(BJ)": 6.2, "r²SCAN-D4": 6.43, "B2GP-PLYP-D3(BJ)": 6.28, "CCSD(T)": 6.16}, {"member": "e⁻ + HfMeCl2 → HfMeCl⁻ + Cl (X = Cl)", "ωB97M-V": 4.42, "PBE0-D3(BJ)": 4.52, "r²SCAN-D4": 4.7, "B2GP-PLYP-D3(BJ)": 4.46, "CCSD(T)": 4.31}, {"member": "e⁻ + HfMe(NMe2)2 → HfMe(NMe2)⁻ + NMe2 (X = NMe2, dimethylamido)", "ωB97M-V": 3.68, "PBE0-D3(BJ)": 3.64, "r²SCAN-D4": 3.65, "B2GP-PLYP-D3(BJ)": 3.8}], "agreement": {"margin": 0.05, "all methods": {"on_each_member's_sign": {"agree": 5, "disagree": 0}, "on_each_pair's_order": {"agree": 7, "disagree": 0, "too_close_to_tell": 3}}, "PBE0-D3(BJ) against ωB97M-V": {"on_each_member's_sign": {"agree": 5, "disagree": 0}, "on_each_pair's_order": {"agree": 9, "disagree": 0, "too_close_to_tell": 1}, "mean_difference": -0.02, "mean_absolute_difference_as_percent_of_the_mean_size": 1.3, "mean_absolute_difference_in_changes_between_members_as_percent_of_their_mean_size": 7.1}, "r²SCAN-D4 against ωB97M-V": {"on_each_member's_sign": {"agree": 5, "disagree": 0}, "on_each_pair's_order": {"agree": 9, "disagree": 0, "too_close_to_tell": 1}, "mean_difference": 0.024, "mean_absolute_difference_as_percent_of_the_mean_size": 3.7, "mean_absolute_difference_in_changes_between_members_as_percent_of_their_mean_size": 24.5}, "B2GP-PLYP-D3(BJ) against ωB97M-V": {"on_each_member's_sign": {"agree": 5, "disagree": 0}, "on_each_pair's_order": {"agree": 7, "disagree": 0, "too_close_to_tell": 3}, "mean_difference": 0.104, "mean_absolute_difference_as_percent_of_the_mean_size": 2.3, "mean_absolute_difference_in_changes_between_members_as_percent_of_their_mean_size": 6.6}, "CCSD(T) against ωB97M-V": {"on_each_member's_sign": {"agree": 2, "disagree": 0}, "on_each_pair's_order": {"agree": 1, "disagree": 0}, "mean_difference": -0.09, "mean_absolute_difference_as_percent_of_the_mean_size": 1.7, "mean_absolute_difference_in_changes_between_members_as_percent_of_their_mean_size": 2.2}}}]}